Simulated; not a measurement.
{"fragment": "SiH4", "formula": "SiH4", "covered_by": "Me-amd*, 5 in the cell, or 3.1 a nm²", "abbreviations": {"Me-amd": "N,N'-dimethylacetamidinate, C4H9N2"}, "face": "Ru(0001)", "about": "Part of a network of reactions for the thermal atomic layer deposition of Ru on itself. The slab was cut from the crystal at rev-vdW-DF2's lattice (a = 2.711, c = 4.276 Å), and is 6.4 Å thick, with its lowest 50% of atoms held. In rev-vdW-DF2's tests of this slab with Cl, CO and an adatom, a finer k-mesh than the energies' moved an energy of adsorption by up to 0.01 eV (0.5%), a wider cell (where the site was the same) by 0.01 eV (0.6%), and more held layers by 0.07 eV (3.3%), where the percentages are of those energies' mean size.", "method": "Plane-wave PAW DFT in our DFT code. rev-vdW-DF2 made the structures and vibrations, from starts that learned potentials proposed, and r²SCAN+rVV10, optB88-vdW and RPBE are single points on those structures. optB88-vdW is close kin to rev-vdW-DF2, so their agreement shows little. RPBE has no dispersion, so it binds large fragments too weakly, to the slab and to each other. A star marks what is adsorbed. Energies are electronic, with no zero-point energy unless they say so. PET-MAD ran with D3 dispersion. The slab is Ru100, with its lowest 50 atoms held, in a cell of 1.59 nm² by 27.5 Å, with a dipole correction. Its k-mesh is 2×2 shifted for structures and 3×3 shifted for energies, which are extrapolated from a Gaussian smearing of 0.2 eV. Each energy had a search for lower electronic states. rev-vdW-DF2's also tested for a magnet, and the other methods have spin only where it found one. In a bond or a structure the slab's atoms are marked (s) and the layer's (l), and z is from the slab's highest atom under the layer alone. Atoms count as bonded within 1.22 times the sum of their covalent radii plus 0.1 Å, and hollows of different stacking aren't told apart. Wavenumbers are with the slab held still, so by the reduced mass the stretch of a bond to one of its atoms is too low, by up to about half where that atom is much the lighter. The layer is held still too, so the stretch of a heavy atom's bond to one of its light atoms can be several times too low. The layer's copies are spectators, and whatever the equation names is added to them. Every structure has that same count, which stay whole on the slab but are arranged anew, and its energy is taken against the layer alone, as its own search arranged it, which needn't be the lowest way. What is added can squeeze the spectators into the rest of a small cell, which can cost more than on a wide face at this coverage. Only a metal atom that is added, bare or in a complex, may bond to spectators, and not if one of its ligands is their like. Any other bond to one counts as another species, and so as another step. Whether such a layer would form, or last at a process's temperature, isn't tested here.", "the_layer_alone_in_rev-vdW-DF2": {"copies_by_their_bonds": {"N to 1 Ru (×2)": 3, "N to 1 Ru; N to 2 Ru": 2}}, "known_errors": ["Against 9 binding energies of H, O and small molecules on Ru, Rh and Ir, derived from measurements, the mean absolute error was 0.33 eV (29% of the mean size) in rev-vdW-DF2, 0.49 (43%) in r²SCAN+rVV10, 0.33 (29%) in optB88-vdW and 0.29 (25%) in RPBE. In rev-vdW-DF2, all of them were too strong. RPBE's error is mostly that of NH₃ and two alkanes, which it binds too weakly or not at all. In rev-vdW-DF2, 7 differences between them of over 0.2 eV (0.61 on average) were 25% off, and 100% had the right sign. So rev-vdW-DF2 missed our pass mark (0.2 eV and 25%, with differences under 50% off and 85% right in sign). Trends between faces are barely tested. No measured case had a halogen, a precursor or a large ligand, or was on Mo or a compound.", "That check is of clean faces. Among spectators only two values were checked, water's binding among O on Ru and CO's barrier to burning among O on Rh (with 0.44 of a layer, against the measured 0.5), and the mean absolute error was 0.18 eV (20% of the mean size) in rev-vdW-DF2, 0.33 (37%) in r²SCAN+rVV10, 0.18 (21%) in optB88-vdW and 0.27 (30%) in RPBE. These are too few for a pass.", "A lower arrangement may exist. A fragment that is no step's reactant has seldom had such a start.", "Of 161 random states and tops on covered faces, a search twice as long from another seed found one lower by over 0.1 eV for 29 (18%), by 1.12 eV at most, and only a higher one for 25. It found one for 1 of the 2 that had none.", "In 14 random cases with no spin in the narrower cells, VASP's r²SCAN+rVV10 gave the saddles' heights over their two ends within 0.008 eV of this program's on average (1.0% of their mean size), and 0.04 eV at worst."], "search": "The learned potential PET-MAD relaxed 56 starts, and then 32 changes to the lowest. The starts brought the free molecule down onto the layer or into a hole in it, so a lower form may lie behind a barrier. Some were set aside, as it broke up (11 starts). Another learned potential relaxed the lowest again. DFT relaxed 4 of the proposed structures.", "reaction": "SiH4(g) → SiH4*", "its_energy_eV": {"covered": {"rev-vdW-DF2": -1.89, "r²SCAN+rVV10": -2.3, "optB88-vdW": -1.55, "RPBE": -0.29, "range": "2.01 eV, 133% of their mean size (0.75 eV without RPBE)", "signs": "agree"}}, "in_rev-vdW-DF2": {"bonded": "Si to 3 Ru; H to 1 Ru (×3)", "bonds_to_the_slab_Å": {"Si1–Ru(s)": [2.34, 2.35, 2.35], "H3–Ru(s)": [1.68], "H4–Ru(s)": [1.68], "H5–Ru(s)": [1.69]}, "own_bonds_Å": {"Si1–H2": 1.51, "Si1–H3": 1.81, "Si1–H4": 1.82, "Si1–H5": 1.85}, "bader_charge_e": 0.1, "bader_charges_e": {"Si1": 1.68, "H2": -0.65, "H3": -0.31, "H4": -0.33, "H5": -0.29}, "work_function_eV": {"the_layer_alone": 2.63, "with_it": 2.77}, "wavenumbers_cm-1": "183 210 350 398 458 531 574 595 715 788 826 1732 1786 1790 2051", "to_the_nearest_spectators_Å": ["H4–H(l) 2.03", "Si1–N(l) 3.24", "Si1–N(l) 3.27"], "structure_Å": "Si1 0.00 0.00 1.62; H2 0.00 0.02 3.13; H3 0.12 1.81 1.60; H4 -1.58 -0.90 1.63; H5 1.38 -1.24 1.60; Ru(s) -1.44 -0.81 -0.05; Ru(s) 1.39 -0.87 -0.05; Ru(s) 0.02 1.64 -0.07; H(l) -2.06 -2.15 3.15; N(l) 2.90 1.37 2.12; N(l) -2.71 1.76 2.11"}, "notes": ["On the clean face it relaxed to SiH2* + 2 H*.", "Some of the clean face's values are from a cell of another width."], "doubts": ["Some of these results are doubtful; see the notes after them."], "notes_on_the_results": {"doubts": ["In rev-vdW-DF2 1 of 4 starts of SiH4* didn't stay as they were. The lowest of those became SiH3* + H*, 0.23 eV below the given state, which may be short-lived.", "On PET-MAD 11 of 56 starts of SiH4* broke up, so it may split where it reaches the slab, as most of those starts put it in a ready hole in the layer. Its state is only the lowest that stayed whole."]}, "run_times": ["a search for a fragment's layers with the learned potential PET-MAD (220 atoms): 5,787 s on 16 vCPUs (AMD EPYC).", "anneals by molecular dynamics, and relaxations with a learned potential, and not DFT (175 atoms): 136 s on one shared H100.", "relaxations with a learned potential, and not DFT, 2 runs (175 to 180 atoms): 2 to 3 s each on one shared H100.", "rev-vdW-DF2 relaxation of a slab in our DFT code, 8 runs (175 to 180 atoms): 212 to 862 s each on 16 vCPUs (AMD EPYC).", "rev-vdW-DF2 single point on a slab in our DFT code, with a search for lower electronic states, 4 runs (175 to 180 atoms): 58 to 2,946 s each on 16 vCPUs (AMD EPYC, Intel Xeon).", "a search for a fragment's poses with the learned potential PET-MAD (105 atoms): 197 s on 16 vCPUs (AMD EPYC).", "a search for a fragment's poses among spectators with the learned potential PET-MAD (180 atoms): 2,411 s on 16 vCPUs (AMD EPYC).", "a run of our DFT code that needed more memory, 2 runs (175 to 180 atoms): 310 to 586 s each on 16 vCPUs (AMD EPYC).", "rev-vdW-DF2 single point on a slab in our DFT code, with a search for lower electronic states, 2 runs (175 to 180 atoms): 1,210 to 1,927 s each on 32 vCPUs (Intel Xeon).", "r²SCAN+rVV10 single point on a slab in our DFT code, with a search for lower electronic states, 4 runs (175 to 180 atoms): 311 to 1,004 s each on 16 vCPUs (AMD EPYC, Intel Xeon).", "optB88-vdW single point on a slab in our DFT code, with a search for lower electronic states, 4 runs (175 to 180 atoms): 117 to 245 s each on 16 vCPUs (AMD EPYC, Intel Xeon).", "RPBE single point on a slab in our DFT code, with a search for lower electronic states, 4 runs (175 to 180 atoms): 86 to 417 s each on 16 vCPUs (AMD EPYC, Intel Xeon).", "rev-vdW-DF2 force constants of an adsorbate by finite differences in our DFT code (180 atoms): 2,670 s on 16 vCPUs (Intel Xeon).", "rev-vdW-DF2 relaxation with a molecule's height held in our DFT code, with the learned potential PET-MAD choosing the steps, 2 runs (180 atoms): 353 to 390 s each on 16 vCPUs (AMD EPYC)."]}